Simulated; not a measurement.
{"what": "Modifying a surface, as before an etch: OH replaced by Cl, on hydroxylated monoclinic ZrO₂(001), with 7.5 bridging OH per nm²", "coverage": "2 exchanges in the cell, which is 1.9 per nm², or 1/2 for each (1×1) cell of the unreconstructed face", "series": "The coverage changes, through 1, 2, 4, 6 and 8 in the cell.", "method": "Plane-wave PAW DFT in our DFT code, with a smooth cutoff centred on 570 eV, a Γ-centred 2×2 mesh, a dipole correction, and Gaussian smearing of 0.02 eV, extrapolated to zero. Slabs and gases were relaxed in r²SCAN+rVV10. RPBE, rev-vdW-DF2 and HSE06 are single points on the r²SCAN+rVV10 structures and lattice, and of those only rev-vdW-DF2 has dispersion. The cell keeps the untreated lattice, so a modified layer can be strained. Energies have no zero-point, thermal or spin–orbit terms, and none is a barrier. Each slab's energy had a search for lower electronic states, spin-polarised ones included (a lighter one in HSE06). Each gas is the lowest of a few shapes, in each functional's own lowest spin, which needn't be the measured ground state.", "starting_surface": "Zr₃₂H₁₆O₇₂, over 107.3 Å². The slab was cut from the bulk crystal, with 4 trilayers, of which the lowest is held. Water was split on it, at places that were sought with the learned potential PET-MAD and ranked in r²SCAN+rVV10. Its back has the same ending, which is held too.", "search": "Basin hopping with short anneals, on the learned potentials PET-MAD-XS and PET-MAD-S (1.6), which have no spin, tried 6,846 structures, with the added atoms on the surface, in its bonds and beneath it. The lowest structures on like materials and with other added elements were also tried here, first on a learned potential. The surface's own atoms could move, but none was added or lost beyond the exchange, which fixes only the net composition. A structure didn't count if a molecule had come off (but for a hydride that hydrogen bonds hold), if two like added atoms had bonded, if one lay among the held atoms, or if it stood over 6 Å above the starting top. DFT calculated 16 of them and relaxed 16, with PET-MAD-S choosing the optimiser's steps. The lowest in this cell needn't be the real surface's form, nor one that it can reach.", "known_errors": "This surface's values haven't been checked against measurements. On elemental metals, r²SCAN+rVV10 overbound 14 measured adatoms by a mean 12% of their bonds (0.41 eV), and RPBE erred by 5%. Against nine measured enthalpies of reactions among main-group gases, the bare electronic energies were off by a mean 2% (0.16 eV) in r²SCAN+rVV10, 8% in RPBE, 5% in rev-vdW-DF2 and 2% in HSE06. Against four of tungsten's fluorides, which also lack spin–orbit coupling, r²SCAN+rVV10 overbound by a mean 7% (0.9 eV). Removal energies haven't been checked against measurements, and aren't etch rates. They can jump by several eV between coverages, with how well the hole heals. Of about 1,600 whose remaining atoms another calculation also reached, a fifth were over 10% lower with the rest in its lowest known form. RPBE's removal energies can be far below the others'. In one test each on Si, TiN and HfO₂, relaxing the slabs in RPBE at its own volume raised them by 1, 5 and 19% (up to 0.65 eV), which closed under a fifth of that difference. A second search, twice as hard and from another seed, ended over 0.05 eV a cell above or below the first in 3 of 78 plain overlayers, and in 33 of 76 rebuilt layers. Those 33 differed by a median 3% of the mean reaction energy (0.04 eV), and four by over 10%. On the same structures and one k-point, VASP differed from our DFT code by a mean 0.7% in both 173 reaction energies (0.01 eV) and 100 removal energies (0.03 eV).", "lowest_structure_in_r²SCAN+rVV10": "The added atoms lie on the surface, and break none of its back bonds.", "reaction_energies_eV (negative is downhill)": [{"reaction": "OH(surface) + HCl(g) → Cl(surface) + H₂O(g)", "mean_from_the_starting_surface": {"r²SCAN+rVV10": 0.0, "RPBE": 0.05, "rev-vdW-DF2": 0.01, "HSE06": 0.0}, "methods_on_its_sign": "too near zero to tell", "mean_from_1_to_2_in_the_cell": {"r²SCAN+rVV10": 0.0, "RPBE": 0.06, "rev-vdW-DF2": 0.01, "HSE06": 0.01}}, {"reaction": "OH(surface) + 1/2 Cl₂(g) → Cl(surface) + 1/2 O₂(g) + 1/2 H₂(g)", "mean_from_the_starting_surface": {"r²SCAN+rVV10": 1.52, "RPBE": 1.5, "rev-vdW-DF2": 1.57, "HSE06": 1.64}, "methods_on_its_sign": "they agree"}], "the_modified_layer": {"about": "All in r²SCAN+rVV10, as means over each group. For the surface's own atoms, two numbers are the values before and after the modification. Bonds are judged by distance. A back bond joins two of the starting surface's atoms, other than H and terminal groups, and counts as broken once it's 25% longer or another atom has gone into it. ICOHP (more negative for a stronger covalent bond, and not a bond energy) and the bond order ICOBI come from our DFT code's own, still provisional projection, and compare only between bonds of the same elements. Bader's charges are left out where their basins are in doubt. Löwdin's depend on the projection, and show only trends.", "added_atoms": [{"atoms": "2 Cl, bonded to 2 Zr", "height_over_those_Å": 1.93, "Bader_charge_e": -0.69, "Löwdin_charge_e": -0.36, "Cl–Zr": {"length_Å": 2.656, "range_Å": [2.57, 2.75], "ICOHP_eV": -2.75, "ICOBI": 0.44}}], "lowest_and_highest_added_atom_over_the_starting_top_Å": [0.11, 0.11], "mean_distance_to_the_nearest_like_added_atom_Å": {"Cl": 5.23}, "the_surface's_atoms": [{"atoms": "4 Zr, bonded to 1 Cl of the added atoms", "rise_Å": 0.0, "Bader_charge_e": [2.66, 2.63], "change_of_Löwdin_charge_e": -0.05, "back_bonds_an_atom": {"before": 6.5, "kept": 5.5, "lost_in_the_exchange": 1.0}, "kept_back_bonds": {"to": "O", "length_Å": [2.139, 2.13], "ICOHP_eV": [-4.35, -4.42], "ICOBI": [0.578, 0.592]}}], "broken_back_bonds_in_the_cell": 0}, "levels_eV": {"about": "The edges are the highest filled and lowest empty levels on the mesh, from the vacuum over the top face. The whole slab's are often states of its untreated back, so the upper half's take only levels with a third or more of their weight above about the starting slab's middle, and can jump by 1 eV or more as a level crosses that share. They are a thin slab's, which may be surface states, and aren't the bulk's ionisation energy or electron affinity.", "edges": {"r²SCAN+rVV10": {"before": {"whole_slab": [-7.09, -2.69], "upper_half": [-7.09, -2.69]}, "after": {"whole_slab": [-7.37, -3.36], "upper_half": [-7.37, -3.36]}}, "HSE06": {"before": {"whole_slab": [-7.84, -2.32], "upper_half": [-7.84, -2.32]}, "after": {"whole_slab": [-8.03, -2.99], "upper_half": [-8.03, -2.99]}}}, "rise_of_the_vacuum_level_over_the_held_atoms'_potential": {"r²SCAN+rVV10": 0.65, "RPBE": 0.64, "rev-vdW-DF2": 0.62, "HSE06": 0.65}}, "other_structures": {"others_that_r²SCAN+rVV10_relaxed_to_within_0.01_to_0.2_eV_a_cell": 9, "some_with_other_sites_or_bonds (which needn't be the next lowest)": [{"r²SCAN+rVV10_energy_above_this_one_eV_a_cell": 0.03, "added_atoms": "1 Cl bonded to 1 Zr; 1 Cl bonded to 2 Zr. Broken bonds of the surface's own: 0."}, {"r²SCAN+rVV10_energy_above_this_one_eV_a_cell": 0.32, "added_atoms": "1 Cl bonded to 1 Zr; 1 Cl bonded to 2 Zr. Broken bonds of the surface's own: 1."}]}, "structure": {"about": "Relaxed in r²SCAN+rVV10, in Cartesian Å, and without its 76 deepest atoms.", "cell": [[10.255, 0.0, 0.0], [0.0, 10.464, 0.0], [0.0, 0.0, 31.0]], "added": ["Cl 8.31 3.79 13.66", "Cl 8.31 9.02 13.66"], "others": ["H 3.47 3.26 13.60", "H 3.47 8.50 13.60", "O 2.97 9.13 13.08", "O 2.97 3.90 13.08", "H 1.17 5.00 12.90", "H 1.17 10.24 12.90", "O 2.52 6.58 12.79", "O 2.52 1.35 12.79", "H 6.28 5.08 12.77", "H 6.28 10.31 12.77", "O 7.48 1.22 12.71", "O 7.48 6.45 12.71", "O 5.65 4.43 12.39", "O 5.65 9.66 12.39", "O 0.62 4.51 12.26", "O 0.62 9.74 12.26", "Zr 8.98 5.49 11.86", "Zr 8.98 0.26 11.86", "Zr 3.80 5.44 11.86", "Zr 3.81 0.21 11.86", "Zr 6.81 2.75 11.61", "Zr 6.81 7.98 11.61", "Zr 1.74 8.01 11.61", "Zr 1.74 2.78 11.61", "O 10.19 7.04 11.33", "O 10.19 1.81 11.33", "O 5.07 1.76 11.30", "O 5.07 6.99 11.30", "O 8.34 3.98 10.60", "O 8.34 9.21 10.60", "O 3.24 9.20 10.49", "O 3.24 3.97 10.49", "O 2.77 6.52 10.22", "O 2.77 1.28 10.22", "O 7.92 6.53 10.21", "O 7.92 1.30 10.21", "O 6.04 3.51 9.66", "O 6.04 8.75 9.66", "O 0.90 3.53 9.65", "O 0.90 8.76 9.65"]}, "run_times": ["r²SCAN+rVV10 relaxation of the starting surface in our DFT code, with other functionals' single points (120 atoms): 1,897 s on 16 vCPUs (Intel Xeon).", "r²SCAN+rVV10 relaxations of a gas in our DFT code, with other functionals' single points, 5 runs (2 to 3 atoms): 29 to 800 s each on 8 vCPUs (AMD EPYC).", "relaxations with the treatment undone, on the learned potential PET-MAD-S (1.6): 314 s on 16 vCPUs (Intel Xeon).", "HSE06 single points in our DFT code, from r²SCAN+rVV10's states, 2 runs (118 to 120 atoms): 1,487 to 1,622 s each on 32 vCPUs (AMD EPYC 9755, Intel Xeon).", "basin hopping on the learned potentials PET-MAD-XS and PET-MAD-S (1.6), 2 runs (118 atoms): 1,129 to 1,149 s each on 16 vCPUs (AMD EPYC).", "r²SCAN+rVV10 relaxations of a coverage's candidates in our DFT code, with other functionals' single points (118 atoms): 3,413 s on 16 vCPUs (Intel Xeon).", "relaxations with a learned potential, and not DFT, 3 runs (118 atoms): 2 to 3 s each on one shared H100.", "a look for atoms to remove, on the learned potential PET-MAD-S (1.6): 1 s on 16 vCPUs (Intel Xeon)."]}